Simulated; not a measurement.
{"material": "amorphous Ge₄₇S₅₃", "nominal_atomic_percent": {"Ge": 47.0, "S": 53.0}, "how_its_cells_were_made": "A learned potential (a NEP) cooled 6 melts of about 100 atoms (starting temperature 1200 K) at 0.7 K/ps, under 0.3 GPa, and another, PET-MAD, annealed them. VASP, in r²SCAN+rVV10 without spin, then relaxed each glass's atoms and volume at 0 K. The melts were cooled under a load, which was chosen to bring six trial glasses near their measured densities. So fast a quench leaves more disorder than a real glass has, and the composition may really crystallise or unmix.", "cell": "Number 6 of 6. One cell's values scatter about the glass's.", "atoms_in_the_cell": {"Ge": 47, "S": 53}, "structure": {"method": "A learned potential's quench, last relaxed in r²SCAN+rVV10 by our DFT code.", "cubic_cell_side_angstrom": 13.578, "positions_angstrom": {"Ge": [[6.89, 2.89, 10.66], [12.04, 9.25, 8.45], [9.98, 1.21, 11.77], [6.96, 8.42, 6.95], [7.0, 10.85, 7.04], [9.19, 7.44, 6.56], [0.79, 3.12, 0.03], [5.42, 8.27, 5.0], [7.05, 4.38, 4.8], [7.1, 0.06, 4.89], [4.64, 5.39, 7.35], [1.83, 0.76, 2.16], [8.96, 9.18, 0.63], [9.98, 1.45, 9.26], [4.45, 12.25, 12.84], [11.07, 3.4, 12.34], [1.01, 0.27, 9.28], [5.7, 9.34, 2.63], [2.49, 7.13, 3.89], [3.99, 11.34, 9.77], [5.28, 1.9, 2.72], [12.81, 3.52, 1.93], [10.3, 9.5, 11.22], [4.17, 11.01, 1.38], [6.49, 0.15, 12.91], [9.11, 12.08, 7.18], [11.59, 7.8, 1.07], [11.67, 7.38, 11.39], [4.17, 12.54, 5.92], [13.12, 6.09, 7.66], [3.69, 8.52, 7.98], [13.1, 5.4, 3.53], [10.4, 5.31, 10.73], [11.11, 11.77, 10.52], [5.64, 6.04, 11.8], [9.87, 5.23, 3.47], [3.04, 4.07, 0.64], [1.75, 1.76, 5.47], [11.14, 2.72, 5.8], [5.96, 4.1, 0.1], [9.03, 5.13, 7.78], [3.87, 1.67, 8.6], [10.59, 9.19, 5.13], [1.18, 3.85, 8.15], [12.08, 1.77, 3.55], [3.48, 7.63, 0.45], [8.99, 1.92, 1.87]], "S": [[2.24, 6.13, 1.64], [0.31, 0.31, 3.83], [11.29, 4.77, 8.69], [9.88, 9.07, 8.97], [10.85, 11.3, 6.16], [8.17, 6.51, 4.52], [5.08, 4.18, 10.4], [10.79, 0.5, 2.31], [8.87, 0.49, 6.14], [13.06, 7.15, 13.13], [7.97, 3.5, 12.5], [10.88, 4.15, 0.89], [4.53, 6.19, 4.81], [7.87, 10.04, 2.35], [2.54, 2.85, 2.67], [2.44, 9.56, 0.9], [0.98, 0.8, 0.14], [8.26, 9.64, 12.13], [5.41, 12.16, 8.11], [3.25, 3.53, 7.0], [1.95, 2.41, 9.85], [12.81, 11.23, 9.15], [5.32, 1.08, 5.71], [11.07, 9.97, 0.87], [5.21, 10.59, 11.42], [11.57, 5.07, 5.25], [5.18, 1.86, 0.24], [2.97, 13.16, 10.5], [1.24, 5.46, 4.91], [2.42, 9.92, 9.14], [5.61, 7.64, 1.13], [13.23, 3.52, 11.71], [3.67, 9.42, 5.94], [9.23, 12.65, 9.42], [12.58, 8.53, 6.46], [13.51, 2.33, 6.85], [6.31, 0.74, 10.76], [3.36, 12.74, 2.76], [3.37, 6.69, 12.03], [8.03, 2.6, 8.77], [2.38, 0.15, 7.2], [5.73, 8.17, 8.85], [11.82, 13.38, 11.84], [2.74, 6.56, 8.07], [6.29, 4.12, 2.43], [6.59, 11.44, 4.92], [7.26, 0.31, 2.72], [9.52, 7.0, 0.68], [13.21, 7.7, 9.71], [8.44, 5.96, 9.93], [8.74, 0.04, 13.33], [9.04, 3.11, 4.21], [12.51, 7.55, 3.08]]}}, "density": {"method": "The volume that VASP's r²SCAN+rVV10 gave after the learned potential's quench.", "known_error": "It was about 4% under the measured density in 32 chalcogenide glasses and films.", "g_per_cm3": 3.39}, "thermal_conductivity": {"method": "Calculated by the harmonic theory of Allen and Feldman, in r²SCAN+rVV10 without spin, by our plane-wave PAW DFT code. That relaxed the cell's atoms again at its volume, to 0.003 eV/Å, and found its force constants by perturbation theory, at 300 eV and Γ. They were interpolated to 4×4×4 wavevectors, with the long-ranged forces of the Born charges. A mode's diffusivity sums its couplings to the others by the heat flux, and we gave that sum's delta function a Gaussian's standard deviation of 0.56 meV, which is four spacings of the lower half of the modes. The modes have Bose–Einstein statistics, and the structure is frozen at every temperature. Anharmonicity, the long free paths of sound waves, any electrons' heat and a film's interfaces are left out.", "known_error": "It usually reads low, and it failed its check on changes. For about 35 chalcogenide glasses and films at room temperature, it gave a median of about 0.75 of the measured value, and 0.6 to 1.15 for eight in ten. Most bulk selenides read about 0.7, as did Ge₂Sb₂Te₅, the best-measured film, while one laboratory's films and two Te-rich glasses mostly read high. It followed the changes among bulk Ge–Ga–Se glasses, but among like tellurides it did worse than assuming none. Other temperatures are unchecked, and many such glasses soften or crystallise below 600 K.", "at_300_k_w_per_m_k": 0.231, "along_x_y_and_z_at_300_k_w_per_m_k": [0.201, 0.269, 0.223], "by_temperature_w_per_m_k": {"100 K": 0.185, "150 K": 0.209, "200 K": 0.221, "250 K": 0.227, "300 K": 0.231, "400 K": 0.235, "500 K": 0.237, "600 K": 0.239}}, "dielectric_response": {"method": "Perturbation theory in r²SCAN+rVV10 by our DFT code, on one shifted k-point, with the ions' part from the harmonic modes at Γ. One soft mode can dominate that part in a cell.", "known_error": "These weren't checked against measurements, and defect levels in a quenched cell's gap can inflate them. In 99 chalcogenide cells the electronic constant was a median 6% above that of a method in VASP, and the static one 9%. In this cell, the program warned that the k-points may be too few for this response.", "electronic_dielectric_constant": 8.44, "static_dielectric_constant": 16.7, "mean_born_charges_e": {"Ge": 2.19, "S": -1.94}}, "run_times": ["r²SCAN+rVV10 relaxation, perturbation theory with a field and Allen–Feldman sums in our DFT code (100 atoms): 666 s on 16 vCPUs (AMD EPYC)."]}